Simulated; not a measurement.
{"formula": "Ba3Ti2O7", "space_group": "Fmm2", "property": "point defect", "of": {"defect": "interstitial O"}, "method": {"name": "DD-RSH-CAM supercell at one k-point, with the atoms held where r²SCAN left them after a search in PBEsol, and corrected for its size", "program": "VASP 6.6.1, with our DFT code for the band gap and the permittivities, and pydefect 0.10.1 for the correction", "known_error": "This sort of defect wasn't checked systematically, but donors' levels deeper than 0.1 eV were 0.4 eV from measured ones on average, and anion vacancies' 0.2 eV."}, "notes": ["Charges from +2 to −2 were calculated, in a supercell of 108 atoms whose images lie 12.1 Å apart. There, at one mean-value k-point, away from Γ, VASP relaxed 16 defect structures with PBEsol, and then, with r²SCAN, the best at each charge that the defect held. A relaxation stops, often at its first step in the second functional, once it is predicted to gain under 4 meV more in the first or 8 meV in the second, and that gain is counted. One that runs out of steps may have up to 50 meV left. The size correction (after Kumagai and Oba) uses a static permittivity of 27 to 50 by axis.", "Each charge's spin was chosen in PBEsol, at a k-point that splits degenerate levels, so a higher one may be the true one. Only its likeliest places were calculated, so a lower one may have been missed. Only the nearest neighbours are listed, so longer bonds may be left out.", "The remaining notes are on the crystal's structure and ground state.", "The gap in r²SCAN is typically 20 to 30% too narrow, by our tests."], "caution": "Some of these results are doubtful; see the notes after them.", "structure": {"cell": {"a": 5.697, "b": 21.234, "c": 5.714}, "sites": [["Ba", "4a", 0, 0, 0], ["Ba", "8c", 0, 0.1835, 0.0014], ["Ti", "8c", 0, 0.095, 0.4882], ["O", "4a", 0, 0, 0.5147], ["O", "8c", 0, 0.1861, 0.5142], ["O", "16e", 0.245, 0.0945, 0.2659]], "relaxed_in": "r²SCAN", "starting_structure": "a calculated one from the Materials Project"}, "values": {"host_band_gap_eV": 5.03, "stable_charges": [1, 0, -2], "transition_levels": [{"charges": "+1/0", "above_valence_band_eV": 1.59, "below_conduction_band_eV": 3.44}, {"charges": "0/-2", "above_valence_band_eV": 3.19, "below_conduction_band_eV": 1.84}]}, "ground_state": {"method": "r²SCAN", "program": "our DFT code", "energy_above_hull_meV_per_atom": 5, "magnetic_order": "none"}, "notes_on_the_results": {"notes": ["VASP then ran DD-RSH-CAM on five of the defect's structures and on the perfect cell, with the atoms held. Those are the states that were stable in r²SCAN or might become so, and the hybrid hasn't tested any other charge. The valence-band top is the perfect cell's highest level, moved by r²SCAN's step from its k-point to the true top, and the gap of 5.0 eV is DD-RSH-CAM's by our DFT code. DD-RSH-CAM's share of exact exchange falls from 100% at short range to 20% at long range, which is the inverse of the crystal's electronic permittivity, and is half way between at 0.3 Å. Where a band edge is made of d levels whose shell isn't full, DD-RSH-CAM's gap can be far too wide: by 1 to 3 eV in the monoxides from MnO to NiO (Liu et al., 2020, J. Phys.: Condens. Matter 32, 015502). In our tests it is 0.7 eV too wide in TiO₂, whose shell is empty, and in LiCoO₂, whose cobalt has no moment, it is 6.5 eV where HSE06 gives 4.2.", "As the Fermi level rises through the gap, the defect's charge goes from +1 to 0, then −2. (+1/0) lies 1.59 eV above the valence-band top and 3.44 eV below the conduction-band bottom. (0/−2) lies 3.19 eV above the valence-band top and 1.84 eV below the conduction-band bottom. It takes more than one electron at once (negative U), and there the charge −1 lies 0.17 eV higher.", "Counting from the valence-band top, the study from r²SCAN's energies, in HSE06's gap of 3.9 eV, has (+1/0) at 0.95 eV; (0/−2) at 2.31 eV. That puts (+1/0) 2.92 eV and (0/−2) 1.56 eV below HSE06's conduction-band bottom.", "At a charge of −2, it has 4 Ba at 2.40 Å and 4 O at 2.69 to 2.73 Å. At a charge of 0, it has 1 O at 1.47 Å. At a charge of +1, with one unpaired electron and 88% of the atoms' spin on two O, it has 1 O at 1.36 Å.", "At a charge of +1, DD-RSH-CAM leaves a force of 3.0 eV/Å, net of any in the perfect cell, on an atom, so that state might gain up to some tenths of an eV by relaxing."]}, "run_times": {"this_property": ["Our DFT code, r²SCAN DFPT permittivity and Born charges with their ground state (12 atoms, 96 k-points, further k-points of its own for the field's response): 16 s on 16 vCPUs (AMD EPYC).", "Our DFT code, RPA@r²SCAN dielectric matrix at one q-point with its ground state (12 atoms, 9 k-points, 721 empty bands, 150 eV screening cutoff): 28 s on 16 vCPUs (AMD EPYC).", "Our DFT code, DD-RSH-CAM single point (12 atoms, 64 k-points): 22 min on 16 vCPUs (AMD EPYC).", "Our DFT code, DD-RSH-CAM's screened stand-in single point with band energies (12 atoms, 64 k-points, bands at 2 k-points): 22 min on 16 vCPUs (AMD EPYC).", "Our DFT code, r²SCAN single point (12 atoms, 64 k-points): 15 s on 4 vCPUs (Intel Xeon Platinum 8375C).", "Our DFT code, HSE06 single point with band energies (12 atoms, 64 k-points, bands at 2 k-points): 19 min on 16 vCPUs (AMD EPYC).", "Our DFT code, r²SCAN single point with band energies (12 atoms, 135 k-points, bands at 4 k-points): 16 s on 4 vCPUs (AMD EPYC).", "Our DFT code, r²SCAN DFPT Γ-point phonons, permittivity and Born charges with their ground state (12 atoms, 96 k-points, further k-points of its own for the field's response): 36 s on 16 vCPUs (AMD EPYC).", "pydefect, finite-size charge corrections, 19 runs: 2 to 4 s each on 4 vCPUs, summing to 48 s.", "Its runs, timed or not, include those on the perfect crystal, and the semilocal search for the defect's structures."]}}